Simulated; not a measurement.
{"formula": "Sc3Cu2Ge4", "space_group": "C2/m", "property": "optical response and colour of a metal", "method": {"name": "r²SCAN", "program": "dft", "known_error": "In our tests on 21 metals, its reflectance near 633 nm missed the measured one by 4 percentage points in the median, but by 19 to 28 in copper, TiN and AuAl₂, and in an earlier test by 38 in VN."}, "notes": ["The spectrum is that of independent particles, without local fields or spin–orbit coupling. The free electrons' damping isn't calculated, but taken as 0.1 eV. The transitions between bands are smeared by 0.1 eV, and their lifetimes, which would smooth peaks and dips, are left out.", "A reflectance is a flat surface's at normal incidence, and the colour is that of its mirror reflection in daylight. They and ε are means over polarisations. The film is free-standing and has that mean ε, and the sunlight is AM1.5G. The sphere is far smaller than the wavelength, and a value for a range is a mean over photon energy.", "r²SCAN puts the filled d bands of Cu too high, so any transitions from them begin too low, in a true metal by some tenths of an eV.", "The lowest plasmon is taken as the first energy at which ε₁ rises through zero with an ε₂ under 2, or under 5 if that zero is sharp. The strongest peak of energy loss can lie far higher. Over 8 eV ε₁ often grazes zero, so the plasmon can be many eV wide, and another zero could have counted. Its energy hasn't been tested against measurement."], "structure": {"cell": {"a": 10.361, "b": 4, "c": 7.767, "beta": 107.92}, "sites": [["Sc", "2a", 0, 0, 0], ["Sc", "4i", 0.3738, 0, 0.306], ["Cu", "4i", 0.305, 0, 0.6242], ["Ge", "4i", 0.0726, 0, 0.3906], ["Ge", "4i", 0.2959, 0, 0.9296]], "relaxed_in": "r²SCAN", "starting_structure": "a calculated one from the Alexandria database"}, "values": {"unscreened_plasma_energy_of_free_electrons_eV": 3.22, "least_unscreened_plasma_energy_over_polarisations_eV": 2.68, "polarisation_of_plasmon_and_onset": "in the direction in which the crystal conducts best", "lowest_plasmon_eV": 16.21, "interband_onset_eV": null, "reflectance_percent": {"450 nm": 49, "550 nm": 52, "633 nm": 50, "650 nm": 50}, "permittivity_at_633_nm": {"ε1": 7.2, "ε2": 22}, "interband_ε2": {"0.5 eV": 37, "0.75 eV": 32, "1 eV": 24, "1.25 eV": 22, "1.5 eV": 23, "2 eV": 21, "3 eV": 17, "5 eV": 9.8}, "colour_CIELAB": {"L*": 77, "a*": -1, "b*": 2, "C*": 2}, "sunlight_absorbed_by_an_opaque_piece_percent": 47, "daylight_through_a_10_nm_film_percent": 21, "width_of_hyperbolic_range_eV": 0.0, "absorption_of_a_small_sphere_in_water_um2_per_um3": {"400 to 700 nm": 12, "700 to 1350 nm": 4.9}, "mean_interband_ε2_from_800_to_2500_nm": 27}, "ground_state": {"method": "r²SCAN", "program": "dft", "energy_above_hull_meV_per_atom": 39, "magnetic_order": "none"}, "notes_on_the_results": {"notes": ["The free electrons' plasma energy is 3.22 eV (3.6 along b, 3.4 along a and 2.7 perpendicular to the ab plane). The plasmon is given for light polarised in the direction in which the crystal conducts best. That polarisation's ε₁ first rises through zero at 1.00 eV, but with an ε₂ of 23 that is too damped to count as a plasmon. The lowest zero that is sharp, or has little loss, is the plasmon at 16.21 eV.", "For light polarised in the direction in which the crystal conducts best, the ε₂ of the transitions between bands is already over 1 at 0.3 eV, the lowest energy that is looked at, so no onset is given. A clear window, in which it stays under 1 just above the plasmon, is looked for only where the plasmon lies under 5 eV.", "At 633 nm, depending on the polarisation, the reflectance runs from 47 to 55%, a contrast of 9 points by the unrounded values.", "The absorption of a small sphere of it in water has no strong, clear peak between 0.5 and 5 eV, but rises to 53 μm² per μm³ by 5 eV. The sphere's plasmon needs ε₁ near −3.5 and a small ε₂.", "From 2.24 eV to 3.75 eV, ε₁ is negative for one polarisation and positive for another, and that is the widest of several such stretches. But to count as hyperbolic it has to be larger in size than ε₂ in both, and no such range is 0.05 eV wide. Within that stretch it comes nearest at 2.40 eV, where ε is −4.5 + 22i at 31° from a and 5.2 + 16i along b."]}, "run_times": {"this_property": ["r²SCAN single point with independent-particle optics (9 atoms, 480 k-points, 240-point k-mesh for the optics, 125 bands, k·p interpolation between the k-points): 36 s on 16 vCPUs (AMD EPYC)."]}}